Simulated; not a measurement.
{"formula": "La6Cu8P8O3", "space_group": "C222", "property": "Bader charges", "method": {"name": "r²SCAN, with Bader's analysis of the density", "program": "our DFT code", "known_error": "In our tests on over 100 crystals, our DFT code's and VASP's mean charges of an element differed by 0.01 e in the median, and by about 0.3 e at most, in perchlorates, where our DFT code's match a calculation with all the electrons."}, "notes": ["Sites are numbered by element in the order of the structure's list, and are given only where an element's atoms differ by 0.05 e or more.", "A Bader charge is not an oxidation state: in a salt it's usually smaller, and in an alloy it also counts how the atoms share the space.", "Our own script averages the atoms' charges, and gives any maximum of the density on a bond between two like atoms of a non-metal or metalloid to those atoms.", "Electrons between the atoms, as in an electride, count as an atom's unless the density has a maximum there.", "The remaining notes are on the crystal's structure and ground state.", "r²SCAN binds monovalent Cu in oxides too weakly against divalent Cu and the metal, by about 0.1 eV for each Cu atom in our test against measurement. So it makes Cu₂O unstable against CuO and Cu, though the real one is stable.", "r²SCAN puts Cu's and Ag's filled d levels too high, so such a compound's gap is typically 0.6 to 1.1 eV too narrow, and can close."], "values": {"mean_charges_e": {"La": 1.78, "Cu": 0.19, "P": -1.01, "O": -1.36}, "charges_of_unlike_sites_e": {"La1": 1.55, "La2": 1.89, "P1": -1.13, "P2": -0.89, "O1": -1.38, "O2": -1.32, "O3": -1.38}, "mean_basin_volumes_Å3": {"La": 20.5, "Cu": 12.5, "P": 20.6, "O": 13.6}}, "structure": {"cell": {"a": 5.687, "b": 26.515, "c": 5.687}, "sites": [["La", "4k", 0.25, 0.25, 0.2501], ["La", "8l", 0.2336, 0.4486, 0.7663], ["Cu", "4g", 0, 0.1553, 0], ["Cu", "4g", 0, 0.3446, 0], ["Cu", "4h", 0, 0.1566, 0.5], ["Cu", "4h", 0, 0.3446, 0.5], ["P", "8l", 0.246, 0.1088, 0.2541], ["P", "8l", 0.2498, 0.2932, 0.7507], ["O", "2a", 0, 0, 0], ["O", "2b", 0, 0.5, 0], ["O", "2c", 0.5, 0, 0.5]], "relaxed_in": "r²SCAN", "starting_structure": "a guess, made by putting other elements into another crystal's structure, and relaxing or resizing it with learned potentials"}, "ground_state": {"method": "r²SCAN", "program": "our DFT code", "energy_above_hull_meV_per_atom": 22, "magnetic_order": "none"}, "run_times": {"this_property": ["Our DFT code, r²SCAN single point with Bader charges (25 atoms, 200 k-points): 55 s on 16 vCPUs (AMD EPYC)."]}}